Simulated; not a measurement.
{"formula": "KHF2", "space_group": "R-3m", "property": "relaxed structure and formation energy", "method": {"name": "r²SCAN", "program": "dft", "known_error": "On oxides and halides in our tests, it missed measured formation enthalpies by 0.07 eV per atom and volumes by 1% on average. Its competing phases and elements may have used any of our builds. Put on one zero, their energies agreed within 0.13 meV per atom in nine of ten, but about one magnetic run in fifty ended in another state."}, "notes": ["A learned potential took the relaxation's first steps, and DFT finished it. No distortion of lower symmetry was looked for, except any that an order of spins or orbitals brings, so the crystal may be unstable against one.", "The hull is built from a list of measured and predicted phases of these elements, in the same method. Most of those were relaxed by a learned potential and then loosely by DFT, which in a few left the potential's cell as it was.", "The formation energy leaves out zero-point energy, which matters with so much hydrogen.", "The formation energy is relative to bcc K, H₂ molecules and F₂ molecules.", "The gap of a halide in r²SCAN is typically 25 to 35% too narrow, by our tests."], "structure": {"cell": {"a": 4.056, "c": 14.327}, "sites": [["K", "3a", 0, 0, 0], ["H", "3b", 0, 0, 0.5], ["F", "6c", 0, 0, 0.4207]], "relaxed_in": "r²SCAN", "before_relaxation": {"source": "a calculated one from the Alexandria database", "space_group": "R-3m", "cell": {"a": 4.089, "c": 14.635}, "sites": [["K", "3a", 0, 0, 0], ["H", "3b", 0, 0, 0.5], ["F", "6c", 0, 0, 0.4214]]}}, "values": {"formation_energy_eV_per_atom": -2.408, "energy_above_hull_meV_per_atom": 20, "cohesive_energy_eV_per_atom": 3.64, "band_gap_eV": 7.37, "gap_is_direct": false, "least_direct_gap_eV": 7.47, "density_g_per_cm3": 1.91, "volume_Å3_per_atom": 17.01, "magnetic_order": "none", "dimensions_of_bonding": 3, "is_polar": false, "nearest_neighbours_Å": {"H–F": 1.14, "K–F": 2.66}, "neighbours": {"K": "6 F at 2.66 Å [KF₆ octahedron, angles 80 to 100°]", "H": "2 F at 1.14 Å (180° apart)", "F": "1 H at 1.14 Å and 3 K at 2.66 Å"}, "lowest_mixture_of_other_formulas": [{"formula": "KH2F3", "space_group": "P2_12_12_1", "share_of_atoms": 0.75, "formation_energy_eV_per_atom": -2.202, "structure_is_by_analogy": true}, {"formula": "KF", "space_group": "Fm-3m", "share_of_atoms": 0.25, "formation_energy_eV_per_atom": -2.929, "structure_is_from": "the Materials Project"}], "energy_above_that_mixture_meV_per_atom": -24}, "measured": ["Measured on KHF2 (tetragonal, I4/mcm): density 2.37 g/cm³ (298 K).", "Measured on KHF2 (α, I4/mcm): density 2.37 g/cm³ (relative density).", "Measured on KHF2 (I4/mcm): formation enthalpy -219.43 kcal/mol.", "Measured on KHF2 (I4/mcm): formation enthalpy -927.7 kJ/mol (298.15 K).", "Measured on KHF2 (alpha): formation enthalpy -927.68 kJ/mol, or -2.4037 eV/atom (298 K).", "Measured on KHF2 (I4/mcm): volume 13.68 Å³/atom (diffraction)."], "notes_on_the_results": {"notes": ["The crystal lies 20 meV per atom above another structure of this formula, a measured one (COD 1009029) in space group I4/mcm. That structure has a formation energy of −2.428 eV per atom and 13.3 Å³ per atom, and is listed with 8 atoms in its primitive cell. On its own mesh of k-points, that structure's gap is 8.0 eV in r²SCAN.", "The relaxed crystal is itself among the listed phases, one built by analogy with a form of NaHF₂.", "No moments survive from a start with parallel spins.", "The band gap is indirect, from the zone-boundary point k = (0, 0, 1.5) to Γ. The least direct gap lies at Γ. Here k is in the reciprocal axes of the conventional cell."]}, "run_times": {"relaxation_and_ground_state": ["The learned potential PET-MAD, first guess at the structure, which DFT may not use (4 atoms): 15 s on 4 vCPUs (AMD EPYC).", "r²SCAN single point, 2 runs (4 atoms): 6 s (675 k-points) and 7 s (196 k-points, spin-polarised) on 4 vCPUs (Intel Xeon).", "r²SCAN relaxation (4 atoms, 196 k-points, 5 steps): 7 s on 4 vCPUs (Intel Xeon).", "r²SCAN single point with band energies, 2 runs (4 atoms, 196 k-points): 5 s (bands at 17 k-points) and 6 s (bands at 91 k-points) on 4 vCPUs (Intel Xeon).", "Together these used 3.1 vCPU-minutes."]}}